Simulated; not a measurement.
{"material": "Ba(110) on W-ended W₂B(001) (CuAl₂ structure)", "family": "metal films on borides", "design": {"metal": "Ba(110)", "substrate": "W2B(001):W"}, "interface": "Ba(110) on W-ended W₂B(001) (CuAl₂ structure)", "metal_structure": "bcc", "model": "A clean film on a clean face, at 0 K. It is strained to a common cell with at least six of its atoms to a layer, and never to a smaller one or a multiple of that, even where the two lattices match, so it usually meets the face at many different sites. The work of adhesion is the work to part them, or twice the metal's surface energy if that is less. The contact angle follows from it by the Young–Dupré equation.", "method": "r²SCAN+rVV10 with PAW at 450 eV, in the DFT code. The learned potential PET-MAD searched for the face's reconstruction and the film's placing, and DFT relaxed the lowest that it found, with the ceramic's lower half held and the film's outer layers rigid. There is no dipole correction. Each material's crystal and surface energy, and an insulator's band edges, were calculated once beforehand, and aren't among this design's timed runs.", "check_against_measurements": {"summary": "The work of adhesion was compared with published wetting, mostly read at second hand (Samsonov 1973, Passerone 2006 and 2007, and others). Nearly all is of liquid drops, whose works were divided by 0.78, the median ratio of the liquids' measured tensions to the calculated surface energies. On 18 pairs, changes were 1.21 J/m² off, against 1.36 for predicting none. All 18 were calculated to wet fully, though 13 were measured at over 90°, perhaps on oxidised faces. Each value is then twice the metal's surface energy, whatever the substrate. With one disputed pair, Cu on TiB₂, the method is no better than predicting no change. The height is unchecked. Those pairs are all on TiB₂, ZrB₂ and HfB₂, so the other borides are unchecked, as are films of Sb, Bi and compounds.", "properties": {"work of adhesion": {"bar": "missed, with an error in a change of 1.21 J/m² where at most 0.45 was allowed, and 55% of signs right where 80% were needed", "least_change_taken_as_resolved": "1.3 J/m²"}}}, "warnings": ["This face's ending names its highest atoms, or an ionic crystal's highest cation, which needn't make up its whole outer plane."], "work_of_adhesion_J_per_m2": 0.8, "work_to_part_J_per_m2": 1.97, "work_to_part_before_sides_relax_J_per_m2": 2.07, "work_to_part_by_PET_MAD_J_per_m2": 1.83, "given_back_as_sides_relax_J_per_m2": {"film": 0.04, "ceramic": 0.06}, "contact_angle_degrees": 0, "metal_surface_energy_J_per_m2": 0.4, "ceramic_surface_energy_mean_of_both_faces_J_per_m2": 3.58, "first_layer_above_highest_ceramic_atom_angstrom": 2.91, "first_layer_to_nearest_ceramic_atom": {"Ba–W": {"least_angstrom": 3.18, "mean_angstrom": 3.33, "film_atoms": 7, "film_atoms_near_the_least": 6, "near_means_within_angstrom": 0.35}, "Ba–B": {"least_angstrom": 3.53, "mean_angstrom": 4.17, "film_atoms": 7, "film_atoms_near_the_least": 2, "near_means_within_angstrom": 0.35}}, "in_the_top_angstrom_of_a_cell_of_the_bare_face": "4 W and 1 B", "area_angstrom2": 123.2, "film_principal_strains": [0.0408, -0.0465], "angle_as_laid_between_film_shortest_in_plane_bond_and_face_shortest_repeat_degrees": 21.8, "k_mesh": [3, 3, 1], "crystals": ["W₂B is indexed in I4/mcm, with a = 5.551 Å, c = 4.748 Å, as DFT relaxed it. It started from the Crystallography Open Database's entry 1511333, which PET-MAD relaxed first."], "structure_relaxed_by_PET_MAD": {"cell_angstrom": [[-11.102, 0.0, 0.0], [-5.551, -11.102, 0.0], [0.0, 0.0, 32.624]], "elements": ["W", "W", "W", "W", "W", "W", "W", "W", "W", "W", "W", "W", "W", "W", "W", "W", "B", "B", "B", "B", "B", "B", "B", "B", "W", "W", "W", "W", "W", "W", "W", "W", "W", "W", "W", "W", "W", "W", "W", "W", "B", "B", "B", "B", "B", "B", "B", "B", "W", "W", "W", "W", "W", "W", "W", "W", "W", "W", "W", "W", "W", "W", "W", "W", "B", "B", "B", "B", "B", "B", "B", "B", "W", "W", "W", "W", "W", "W", "W", "W", "W", "W", "W", "W", "W", "W", "W", "W", "B", "B", "B", "B", "B", "B", "B", "B", "Ba", "Ba", "Ba", "Ba", "Ba", "Ba", "Ba", "Ba", "Ba", "Ba", "Ba", "Ba", "Ba", "Ba", "Ba", "Ba", "Ba", "Ba", "Ba", "Ba", "Ba", "Ba", "Ba", "Ba", "Ba", "Ba", "Ba", "Ba"], "positions_angstrom": [[-6.644, -7.534, 13.347], [-12.136, -7.494, 13.313], [-1.055, -1.954, 13.342], [-6.616, -1.954, 13.337], [-10.004, -9.124, 13.35], [-15.616, -9.169, 13.31], [-4.484, -3.605, 13.34], [-10.052, -3.594, 13.345], [-9.157, -6.575, 13.264], [-3.618, -6.614, 13.34], [-3.584, -1.075, 13.336], [-9.191, -1.034, 13.312], [-7.49, -10.082, 13.254], [-13.034, -10.039, 13.335], [-13.01, -4.518, 13.308], [-7.523, -4.475, 13.328], [-8.328, -8.326, 11.916], [-13.878, -8.325, 11.953], [-2.773, -2.785, 11.948], [-8.333, -2.765, 11.947], [-11.088, -5.559, 12.463], [-5.567, -5.551, 12.521], [-5.534, -0.004, 12.517], [-11.112, 0.002, 12.453], [-9.313, -10.201, 10.991], [-14.854, -10.191, 10.975], [-3.764, -4.649, 10.993], [-9.308, -4.634, 10.979], [-7.339, -6.449, 10.996], [-12.898, -6.458, 10.979], [-1.794, -0.916, 10.978], [-7.338, -0.898, 10.995], [-6.449, -9.297, 10.957], [-12.006, -9.315, 10.995], [-12.009, -3.758, 10.979], [-6.453, -3.755, 10.989], [-10.207, -7.351, 10.963], [-4.649, -7.333, 10.995], [-4.653, -1.794, 10.991], [-10.199, -1.792, 10.981], [-11.101, -5.55, 9.718], [-5.55, -5.548, 9.704], [-5.55, -0.002, 9.704], [0.002, -0.001, 9.722], [-8.327, -8.327, 9.93], [-13.877, -8.327, 9.928], [-2.781, -2.783, 9.928], [-8.321, -2.771, 9.93], [-6.494, -7.384, 8.586], [-12.044, -7.384, 8.586], [-0.943, -1.833, 8.586], [-6.494, -1.833, 8.586], [-10.159, -9.269, 8.586], [-15.71, -9.269, 8.586], [-4.608, -3.718, 8.586], [-10.159, -3.718, 8.586], [-9.269, -6.493, 8.586], [-3.718, -6.493, 8.586], [-3.718, -0.943, 8.586], [-9.269, -0.943, 8.586], [-7.384, -10.159, 8.586], [-12.934, -10.159, 8.586], [-12.934, -4.608, 8.586], [-7.384, -4.608, 8.586], [-8.326, -8.326, 7.439], [-13.877, -8.326, 7.439], [-2.776, -2.775, 7.439], [-8.326, -2.775, 7.439], [-11.101, -5.551, 7.448], [-5.551, -5.551, 7.448], [-5.551, 0.0, 7.448], [-11.101, 0.0, 7.448], [-9.283, -10.14, 6.24], [-14.834, -10.14, 6.24], [-3.732, -4.59, 6.24], [-9.283, -4.59, 6.24], [-7.369, -6.512, 6.24], [-12.92, -6.512, 6.24], [-1.818, -0.962, 6.24], [-7.369, -0.962, 6.24], [-6.512, -9.283, 6.24], [-12.063, -9.283, 6.24], [-12.063, -3.732, 6.24], [-6.512, -3.732, 6.24], [-10.14, -7.369, 6.24], [-4.589, -7.369, 6.24], [-4.589, -1.819, 6.24], [-10.14, -1.819, 6.24], [-11.101, -5.551, 5.51], [-5.551, -5.551, 5.51], [-5.551, -0.0, 5.51], [-11.101, -0.0, 5.51], [-8.326, -8.326, 5.5], [-13.877, -8.326, 5.5], [-2.775, -2.776, 5.5], [-8.326, -2.776, 5.5], [-25.607, -13.225, 16.293], [-18.87, -14.472, 16.283], [-22.558, -16.44, 16.054], [-19.468, -19.413, 16.259], [-26.726, -17.501, 16.18], [-23.347, -21.261, 16.186], [-21.924, -11.276, 16.051], [-14.304, -10.677, 20.018], [-18.252, -12.245, 20.028], [-22.224, -13.844, 19.95], [-19.042, -17.025, 20.012], [-26.196, -15.454, 20.043], [-23.021, -18.607, 19.962], [-26.973, -20.196, 19.965], [-25.791, -13.048, 23.582], [-18.654, -14.633, 23.582], [-22.619, -16.219, 23.582], [-19.447, -19.391, 23.582], [-26.584, -17.805, 23.582], [-23.412, -20.977, 23.582], [-21.826, -11.462, 23.582], [-14.293, -10.669, 27.124], [-18.258, -12.254, 27.124], [-22.223, -13.84, 27.124], [-19.051, -17.012, 27.124], [-26.188, -15.426, 27.124], [-23.016, -18.598, 27.124], [-26.98, -20.184, 27.124]]}, "structure_relaxed_by_DFT": {"cell_angstrom": [[-11.102, 0.0, 0.0], [-5.551, -11.102, 0.0], [0.0, 0.0, 32.624]], "elements": ["W", "W", "W", "W", "W", "W", "W", "W", "W", "W", "W", "W", "W", "W", "W", "W", "B", "B", "B", "B", "B", "B", "B", "B", "W", "W", "W", "W", "W", "W", "W", "W", "W", "W", "W", "W", "W", "W", "W", "W", "B", "B", "B", "B", "B", "B", "B", "B", "W", "W", "W", "W", "W", "W", "W", "W", "W", "W", "W", "W", "W", "W", "W", "W", "B", "B", "B", "B", "B", "B", "B", "B", "W", "W", "W", "W", "W", "W", "W", "W", "W", "W", "W", "W", "W", "W", "W", "W", "B", "B", "B", "B", "B", "B", "B", "B", "Ba", "Ba", "Ba", "Ba", "Ba", "Ba", "Ba", "Ba", "Ba", "Ba", "Ba", "Ba", "Ba", "Ba", "Ba", "Ba", "Ba", "Ba", "Ba", "Ba", "Ba", "Ba", "Ba", "Ba", "Ba", "Ba", "Ba", "Ba"], "positions_angstrom": [[-6.704, -7.525, 13.37], [-12.06, -7.411, 13.252], [-1.039, -1.915, 13.298], [-6.649, -1.942, 13.335], [-9.946, -9.127, 13.371], [-15.698, -9.242, 13.249], [-4.474, -3.616, 13.32], [-10.032, -3.62, 13.316], [-9.181, -6.499, 13.202], [-3.637, -6.714, 13.365], [-3.62, -1.082, 13.308], [-9.227, -0.923, 13.22], [-7.465, -10.163, 13.201], [-13.016, -9.933, 13.369], [-12.974, -4.606, 13.231], [-7.479, -4.481, 13.3], [-8.325, -8.329, 11.951], [-13.877, -8.326, 11.987], [-2.755, -2.805, 11.986], [-8.344, -2.743, 11.981], [-11.076, -5.511, 12.309], [-5.555, -5.569, 12.552], [-5.544, 0.014, 12.567], [-11.126, -0.033, 12.28], [-9.335, -10.182, 10.997], [-14.845, -10.182, 10.951], [-3.779, -4.646, 10.994], [-9.292, -4.607, 10.96], [-7.319, -6.473, 10.997], [-12.904, -6.469, 10.955], [-1.814, -0.942, 10.954], [-7.317, -0.905, 10.995], [-6.459, -9.297, 10.947], [-12.022, -9.326, 11.001], [-12.016, -3.746, 10.953], [-6.462, -3.767, 10.982], [-10.194, -7.351, 10.95], [-4.629, -7.327, 10.998], [-4.638, -1.784, 10.986], [-10.186, -1.805, 10.949], [-11.098, -5.549, 9.733], [-5.551, -5.551, 9.728], [-5.55, -0.0, 9.728], [-0.004, -0.001, 9.737], [-8.328, -8.326, 9.882], [-13.874, -8.325, 9.883], [-2.799, -2.793, 9.872], [-8.302, -2.758, 9.875], [-6.494, -7.384, 8.586], [-12.044, -7.384, 8.586], [-0.943, -1.833, 8.586], [-6.494, -1.833, 8.586], [-10.159, -9.269, 8.586], [-15.71, -9.269, 8.586], [-4.608, -3.718, 8.586], [-10.159, -3.718, 8.586], [-9.269, -6.493, 8.586], [-3.718, -6.493, 8.586], [-3.718, -0.943, 8.586], [-9.269, -0.943, 8.586], [-7.384, -10.159, 8.586], [-12.934, -10.159, 8.586], [-12.934, -4.608, 8.586], [-7.384, -4.608, 8.586], [-8.326, -8.326, 7.439], [-13.877, -8.326, 7.439], [-2.776, -2.775, 7.439], [-8.326, -2.775, 7.439], [-11.101, -5.551, 7.448], [-5.551, -5.551, 7.448], [-5.551, 0.0, 7.448], [-11.101, 0.0, 7.448], [-9.283, -10.14, 6.24], [-14.834, -10.14, 6.24], [-3.732, -4.59, 6.24], [-9.283, -4.59, 6.24], [-7.369, -6.512, 6.24], [-12.92, -6.512, 6.24], [-1.818, -0.962, 6.24], [-7.369, -0.962, 6.24], [-6.512, -9.283, 6.24], [-12.063, -9.283, 6.24], [-12.063, -3.732, 6.24], [-6.512, -3.732, 6.24], [-10.14, -7.369, 6.24], [-4.589, -7.369, 6.24], [-4.589, -1.819, 6.24], [-10.14, -1.819, 6.24], [-11.101, -5.551, 5.51], [-5.551, -5.551, 5.51], [-5.551, -0.0, 5.51], [-11.101, -0.0, 5.51], [-8.326, -8.326, 5.5], [-13.877, -8.326, 5.5], [-2.775, -2.776, 5.5], [-8.326, -2.776, 5.5], [-25.646, -13.092, 16.396], [-18.797, -14.599, 16.401], [-22.516, -16.393, 16.093], [-19.451, -19.411, 16.404], [-26.619, -17.718, 16.284], [-23.436, -21.044, 16.299], [-21.93, -11.325, 16.083], [-14.316, -10.669, 20.149], [-18.227, -12.242, 20.13], [-22.226, -13.847, 20.008], [-19.036, -17.027, 20.146], [-26.224, -15.453, 20.126], [-23.021, -18.56, 20.048], [-26.98, -20.235, 20.041], [-25.795, -13.055, 23.688], [-18.658, -14.641, 23.688], [-22.623, -16.227, 23.688], [-19.451, -19.398, 23.688], [-26.588, -17.812, 23.688], [-23.416, -20.984, 23.688], [-21.83, -11.469, 23.688], [-14.296, -10.676, 27.23], [-18.261, -12.262, 27.23], [-22.226, -13.848, 27.23], [-19.054, -17.02, 27.23], [-26.191, -15.434, 27.23], [-23.019, -18.606, 27.23], [-26.984, -20.192, 27.23]]}, "work_of_adhesion_is_capped": "The calculated work to part is larger than the metal's own work of cohesion, so the work of adhesion is the latter. The work to part is the interface's, and a margin of under about 0.1 J/m² doesn't settle which would break first.", "run_times": ["search of a film's placings with PET-MAD (124 atoms): 103 s on 16 vCPUs (Intel Xeon).", "r²SCAN+rVV10 relaxation of a slab, 5 runs (28 to 124 atoms): 33 to 625 s each on 16 vCPUs (AMD EPYC, Intel Xeon)."]}